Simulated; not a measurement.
{"formula": "CsV2SbO8", "space_group": "P-3", "property": "spin–orbit splittings at the band edges", "method": {"name": "r²SCAN with spin–orbit coupling", "program": "dft", "known_error": "In our tests on 11 semiconductors with no atom heavier than tellurium, r²SCAN's split-off energies were typically 5% under the measured ones (in Carrier and Wei, arXiv:cond-mat/0403409), while its gaps are usually too narrow, and its spin splittings have had only one test against measurement (Sakano et al., arXiv:1205.3005)."}, "notes": ["The bands, and so the gap, were made self-consistent with spin–orbit coupling, with no atom moved.", "The crystal has an inversion, which with time reversal keeps every level twofold, so no band's spins are split.", "Coordinates of k are in the reciprocal axes of the conventional cell.", "The remaining notes are on the crystal's structure and ground state.", "In a chromate or an alkali metal's vanadate, the gap in r²SCAN can be too wide, as four were by 15 to 23% in our tests."], "values": {"r²SCAN_gap_without_the_coupling_eV": 3.3, "r²SCAN_gap_with_the_coupling_eV": 3.29, "valence_top_at": "A", "conduction_bottom_at": "near k = (0.67, −0.33, 0.33)", "valence_spin_splitting_meV": 0, "valence_spin_splitting_coefficient_α_eV_Å": 0, "conduction_spin_splitting_meV": 0, "conduction_spin_splitting_coefficient_α_eV_Å": 0}, "structure": {"cell": {"a": 5.348, "c": 8.434}, "sites": [["Cs", "1a", 0, 0, 0], ["V", "2d", "1/3", "2/3", 0.3004], ["Sb", "1b", 0, 0, 0.5], ["O", "2d", "1/3", "2/3", 0.1092], ["O", "6g", 0.067, 0.3238, 0.3619]], "relaxed_in": "r²SCAN", "starting_structure": "a calculated one from the Alexandria database"}, "ground_state": {"method": "r²SCAN", "program": "dft", "energy_above_hull_meV_per_atom": 6, "magnetic_order": "none"}, "notes_on_the_results": {"notes": ["Without the coupling, neither edge is a threefold level that lies clear of the other bands, so no split-off energy is given.", "The remaining notes are on the crystal's structure and ground state.", "The crystal lies 6 meV per atom above another structure of this formula, one built by analogy with a form of KV₂SbO₈, in space group C2/m."]}, "run_times": {"this_property": ["r²SCAN+SOC single point with band energies (12 atoms, 48 k-points, with a search for the band edges over many further k-points): 14 s on 16 vCPUs (Intel Xeon)."]}}